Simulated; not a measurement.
{"formula": "Co2NiRh", "space_group": "I-4m2", "property": "Bader charges", "method": {"name": "r²SCAN, with Bader's analysis of the density", "program": "our DFT code", "known_error": "In our tests on over 100 crystals, our DFT code's and VASP's mean charges of an element differed by 0.01 e in the median, and by about 0.3 e at most, in perchlorates, where our DFT code's match a calculation with all the electrons."}, "notes": ["A Bader charge is not an oxidation state: in a salt it's usually smaller, and in an alloy it also counts how the atoms share the space.", "Our own script averages the atoms' charges, and gives any maximum of the density on a bond between two like atoms of a non-metal or metalloid to those atoms.", "Electrons between the atoms, as in an electride, count as an atom's unless the density has a maximum there.", "The remaining notes are on the crystal's structure and ground state.", "r²SCAN puts the magnetic metals Cr, Fe and Co too low in energy beside many of their compounds, so one that has been made can seem unstable, most of all where that element is among its competing phases.", "r²SCAN can give a metal moments that are too large, or that the real one lacks, and can choose the wrong order."], "caution": "The crystal's structure or ground state is in some doubt; see the notes after the results.", "structure": {"cell": {"a": 3.636, "c": 7.081}, "sites": [["Co", "2a", 0, 0, 0], ["Co", "2c", 0, 0.5, 0.25], ["Ni", "2b", 0, 0, 0.5], ["Rh", "2d", 0, 0.5, 0.75]], "relaxed_in": "r²SCAN", "starting_structure": "a calculated one from the Alexandria database"}, "values": {"mean_charges_e": {"Co": 0.25, "Ni": -0.03, "Rh": -0.47}, "mean_basin_volumes_Å3": {"Co": 10.5, "Ni": 10.8, "Rh": 14.9}}, "ground_state": {"method": "r²SCAN", "program": "our DFT code", "energy_above_hull_meV_per_atom": 17, "magnetic_order": "ferromagnetic"}, "notes_on_the_results": {"notes": ["The remaining notes are on the crystal's structure and ground state.", "The ground state leaves out spin–orbit coupling, which is strong on Rh, and can change or remove the moments, and with them the order and any gap."]}, "run_times": {"this_property": ["Our DFT code, r²SCAN single point with Bader charges (4 atoms, 4,500 k-points, spin-polarised): 2.9 min on 4 vCPUs (AMD EPYC)."]}}